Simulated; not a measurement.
{"formula": "C13H12F3N5", "space_group": "P-1", "property": "electric field gradients and quadrupole couplings", "method": {"name": "r²SCAN+rVV10", "program": "dft", "known_error": "In our tests on 74 crystals, 83 quadrupole couplings of various elements lay typically 10% from the measured ones, and within 25% four times in five, though small ones can be far off."}, "notes": ["The gradients are for atoms at rest. Vzz is the tensor's principal value of largest size. A coupling is the size of eQVzz/h, for the isotope's tabulated quadrupole moment Q (Stone, IAEA, INDC(NDS)-0833, 2021). A site's number counts its element's sites in the structure's order.", "Our tests had no ²H, and no ¹⁴N in a molecule. Where water or a CH₃, NH₃ or NH₄ group turns, a measured coupling is an average, and can be far smaller.", "The remaining notes are on the crystal's structure and ground state.", "In a crystal of molecules, the gap in r²SCAN+rVV10 was typically 35 to 45% narrower than by G₀W₀ in our tests."], "caution": "Some of these results are doubtful; see the notes after them.", "structure": {"cell": {"a": 7.046, "b": 8.838, "c": 10.374, "alpha": 85.51, "beta": 77.98, "gamma": 88.29}, "sites": [["C", "2i", -0.0004, 0.3175, 0.0811], ["C", "2i", 0.0739, 0.1722, 0.9168], ["C", "2i", 0.1493, 0.685, 0.9893], ["C", "2i", 0.1881, 0.0661, 0.8266], ["C", "2i", 0.274, 0.4081, 0.6357], ["C", "2i", 0.2952, 0.8243, 0.5269], ["C", "2i", 0.3065, 0.1068, 0.1916], ["C", "2i", 0.3309, 0.1946, 0.0574], ["C", "2i", 0.3416, 0.4524, 0.7442], ["C", "2i", 0.3584, 0.6827, 0.3245], ["C", "2i", 0.3921, 0.3185, 0.5471], ["C", "2i", 0.4241, 0.7265, 0.4335], ["C", "2i", 0.4746, 0.5931, 0.2354], ["H", "2i", 0.105, 0.0398, 0.7541], ["H", "2i", 0.1314, 0.4449, 0.6217], ["H", "2i", 0.2048, 0.1658, 0.266], ["H", "2i", 0.2214, 0.9609, 0.8807], ["H", "2i", 0.2531, -0.0072, 0.1882], ["H", "2i", 0.2171, 0.7185, 0.3069], ["H", "2i", 0.3258, 0.1153, 0.7744], ["H", "2i", 0.3412, 0.2847, 0.4622], ["H", "2i", 0.3999, 0.3034, 0.058], ["H", "2i", 0.4216, 0.1328, -0.0203], ["H", "2i", 0.4452, 0.0978, 0.2224], ["H", "2i", 0.4243, 0.5586, 0.1507], ["N", "2i", 0.0458, 0.5937, 0.82], ["N", "2i", 0.1024, 0.7763, 0.092], ["N", "2i", 0.1444, 0.2256, 0.0201], ["N", "2i", 0.2255, 0.5442, 0.8344], ["N", "2i", 0.2943, 0.5961, 0.9349], ["F", "2i", 0.1066, 0.7875, 0.5442], ["F", "2i", 0.3048, 0.9734, 0.4842], ["F", "2i", 0.3405, 0.8144, 0.6473]], "relaxed_in": "r²SCAN+rVV10", "starting_structure": "a measured one from the Crystallography Open Database"}, "values": {"sites": {"C1": {"Vzz_1e21_V_per_m2": -1.79, "asymmetry": 0.2}, "C2": {"Vzz_1e21_V_per_m2": -2.72, "asymmetry": 0.25}, "C3": {"Vzz_1e21_V_per_m2": -1.11, "asymmetry": 1.0}, "C4": {"Vzz_1e21_V_per_m2": 1.03, "asymmetry": 0.42}, "C5": {"Vzz_1e21_V_per_m2": 2.4, "asymmetry": 0.34}, "C6": {"Vzz_1e21_V_per_m2": -4.19, "asymmetry": 0.05}, "C7": {"Vzz_1e21_V_per_m2": 0.95, "asymmetry": 0.27}, "C8": {"Vzz_1e21_V_per_m2": 3.76, "asymmetry": 0.23}, "C9": {"Vzz_1e21_V_per_m2": -3.24, "asymmetry": 0.1}, "C10": {"Vzz_1e21_V_per_m2": 3.32, "asymmetry": 0.15}, "C11": {"Vzz_1e21_V_per_m2": 3.05, "asymmetry": 0.11}, "C12": {"Vzz_1e21_V_per_m2": -1.73, "asymmetry": 0.55}, "C13": {"Vzz_1e21_V_per_m2": 2.63, "asymmetry": 0.39}, "H1": {"Vzz_1e21_V_per_m2": 2.84, "asymmetry": 0.03, "isotope": "2H", "quadrupole_coupling_size_MHz": 0.196, "highest_NQR_line_MHz": 0.149}, "H2": {"Vzz_1e21_V_per_m2": 2.89, "asymmetry": 0.06, "isotope": "2H", "quadrupole_coupling_size_MHz": 0.2, "highest_NQR_line_MHz": 0.153}, "H3": {"Vzz_1e21_V_per_m2": 2.77, "asymmetry": 0.03, "isotope": "2H", "quadrupole_coupling_size_MHz": 0.192, "highest_NQR_line_MHz": 0.145}, "H4": {"Vzz_1e21_V_per_m2": 2.76, "asymmetry": 0.02, "isotope": "2H", "quadrupole_coupling_size_MHz": 0.191, "highest_NQR_line_MHz": 0.144}, "H5": {"Vzz_1e21_V_per_m2": 2.7, "asymmetry": 0.02, "isotope": "2H", "quadrupole_coupling_size_MHz": 0.187, "highest_NQR_line_MHz": 0.141}, "H6": {"Vzz_1e21_V_per_m2": 2.8, "asymmetry": 0.06, "isotope": "2H", "quadrupole_coupling_size_MHz": 0.194, "highest_NQR_line_MHz": 0.148}, "H7": {"Vzz_1e21_V_per_m2": 2.76, "asymmetry": 0.03, "isotope": "2H", "quadrupole_coupling_size_MHz": 0.191, "highest_NQR_line_MHz": 0.144}, "H8": {"Vzz_1e21_V_per_m2": 2.88, "asymmetry": 0.06, "isotope": "2H", "quadrupole_coupling_size_MHz": 0.199, "highest_NQR_line_MHz": 0.152}, "H9": {"Vzz_1e21_V_per_m2": 2.6, "asymmetry": 0.05, "isotope": "2H", "quadrupole_coupling_size_MHz": 0.18, "highest_NQR_line_MHz": 0.137}, "H10": {"Vzz_1e21_V_per_m2": 2.73, "asymmetry": 0.08, "isotope": "2H", "quadrupole_coupling_size_MHz": 0.189, "highest_NQR_line_MHz": 0.145}, "H11": {"Vzz_1e21_V_per_m2": 2.85, "asymmetry": 0.03, "isotope": "2H", "quadrupole_coupling_size_MHz": 0.197, "highest_NQR_line_MHz": 0.149}, "H12": {"Vzz_1e21_V_per_m2": 2.83, "asymmetry": 0.05, "isotope": "2H", "quadrupole_coupling_size_MHz": 0.195, "highest_NQR_line_MHz": 0.149}, "N1": {"Vzz_1e21_V_per_m2": 8.42, "asymmetry": 0.98, "isotope": "14N", "quadrupole_coupling_size_MHz": 4.16, "highest_NQR_line_MHz": 4.14}, "N2": {"Vzz_1e21_V_per_m2": -6.87, "asymmetry": 0.52, "Vzz_axis": "at 52° to its shortest bond (to C)", "isotope": "14N", "quadrupole_coupling_size_MHz": 3.39, "highest_NQR_line_MHz": 2.99}, "N3": {"Vzz_1e21_V_per_m2": -7.33, "asymmetry": 0.12, "Vzz_axis": "at 89° to its shortest bond (to C)", "isotope": "14N", "quadrupole_coupling_size_MHz": 3.62, "highest_NQR_line_MHz": 2.83}, "N4": {"Vzz_1e21_V_per_m2": -8.29, "asymmetry": 0.58, "Vzz_axis": "at 89° to its shortest bond (to N)", "isotope": "14N", "quadrupole_coupling_size_MHz": 4.1, "highest_NQR_line_MHz": 3.66}, "N5": {"Vzz_1e21_V_per_m2": -8.43, "asymmetry": 0.93, "Vzz_axis": "at 32° to its shortest bond (to C)", "isotope": "14N", "quadrupole_coupling_size_MHz": 4.17, "highest_NQR_line_MHz": 4.09}, "F1": {"Vzz_1e21_V_per_m2": 27.4, "asymmetry": 0.04}, "F2": {"Vzz_1e21_V_per_m2": 27.3, "asymmetry": 0.04}, "F3": {"Vzz_1e21_V_per_m2": 27.2, "asymmetry": 0.05}}}, "ground_state": {"method": "r²SCAN+rVV10", "program": "dft", "energy_above_hull_meV_per_atom": 320, "magnetic_order": "none"}, "notes_on_the_results": {"notes": ["By Löwdin's projections, N1's p orbital along the axis of Vzz holds 0.99 electrons, and the two across it 1.40 each on average; N4's p orbital along the axis of Vzz holds 1.47 electrons, and the two across it 1.08 each on average; N5's p orbital along the axis of Vzz holds 1.52 electrons, and the two across it 1.13 each on average. These counts move charge from anions to cations, so they compare only between sites with like neighbours, and to about 0.03 electron. In our tests such counts followed large changes of a gradient, but not always those of about 10%.", "Where the asymmetry is near 1, Vzz's sign and axis say little.", "The remaining notes are on the crystal's structure and ground state.", "Its volume ends 8% smaller than in the measured structure from which it began. The calculation leaves out thermal and zero-point expansion."]}, "run_times": {"this_property": ["r²SCAN+rVV10 single point with electric field gradients (66 atoms, 72 k-points): 54 s on 16 vCPUs (Intel Xeon).", "r²SCAN+rVV10 single point (66 atoms, 72 k-points): 89 s on 16 vCPUs (Intel Xeon).", "Together these used 38 vCPU-minutes."]}}